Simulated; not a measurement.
{"formula": "FeScF6", "space_group": "Fm-3m", "property": "magnetocrystalline anisotropy and orbital moments", "method": {"name": "r²SCAN with spin–orbit coupling, in the projected form, by second variation", "program": "dft", "known_error": "On insulators with first-row d³ or high-spin d⁵ ions in our tests, it missed the measured anisotropy by up to 0.35 meV per magnetic atom. On eight of those in the DFT code, second variation missed by up to 0.13 meV, which was half of that crystal's measured value, and gave the wrong sign for one with a tiny anisotropy. r²SCAN has no unique form for spins that can tilt. On 60 random magnets with small cells, in the DFT code but with older PAW data and coarser k-meshes, the spin–orbit part in its multicollinear form, which we trust less, differed from the projected form's by a median of 21%, and had the other sign for 6. In the projected form, second variation came within 10% of self-consistent runs for 56 of the 58 of those that had both."}, "notes": ["In the calculated order, spins are opposed in half of the Fe–Fe pairs at 5.58 Å and in all at 7.89 Å. The real crystal's pattern can be another.", "The anisotropy is for 0 K, and includes the dipolar energy. We haven't tested the orbital moments against measurements.", "The remaining notes are on the crystal's structure and ground state.", "In our tests on five chlorides and bromides, the gap in r²SCAN with a U was up to 1.5 eV too narrow. We have tested no fluoride, whose gap may be several eV too narrow.", "r²SCAN+U can choose the wrong magnetic order, or give one to a crystal that really has none."], "structure": {"cell": {"a": 7.892}, "sites": [["Fe", "4a", 0, 0, 0], ["Sc", "4b", 0.5, 0.5, 0.5], ["F", "24e", 0.2449, 0, 0]], "relaxed_in": "r²SCAN+U (U = 2.5 eV on Fe)", "starting_structure": "a calculated one from the Alexandria database"}, "values": {"anisotropy_constant_MJ_per_m3": -0.074, "anisotropy_energy_meV_per_magnetic_atom": -0.057, "easy_plane_at_right_angles_to": "[1 1 −1]", "direction_is_clear_of_the_known_error": false, "orbital_moments_μB": {"spins along [1 1 −1]": {"Fe": 0.01}, "spins along [1 −1 0]": {"Fe": 0.01}}}, "ground_state": {"method": "r²SCAN+U", "program": "dft", "energy_above_hull_meV_per_atom": 12, "magnetic_order": "antiferromagnetic"}, "notes_on_the_results": {"notes": ["Spin–orbit coupling is added to the collinear state by second variation. In r²SCAN the spin moments within atomic spheres are Fe ±4.06, F ±0.09 μB. This calculation leaves out the U, so its moments and gap differ from the ground state's. Without spin–orbit coupling, and on a rough k-mesh, the gap is about 3.2 eV.", "The spins come out lying in the plane at right angles to [1 1 −1]. Along [1 1 −1] they cost 0.057 meV per magnetic atom more, so K = −0.074 MJ/m³. In our tests on insulators semilocal functionals have missed by as much as this K, so which direction is easiest is in some doubt. The order has less symmetry than the crystal, and this is for the domain whose spins are reversed by the shortest step along [110] and kept by that along [011].", "In meV per magnetic atom, the energy along [1 −1 0] less that along [1 1 −1] is made of +0.000 from spin–orbit coupling in second variation and −0.057 from the dipolar fields between the atoms (without a sample's shape). Half the change in each element's spin–orbit energy is Fe +0.000, Sc +0.000, F +0.000. That splits what two elements cause together equally between them, and would add up to the first part if second order were exact.", "Orbital moments are means over a site's atoms, projected on orthogonalised (Löwdin) atomic orbitals, in second variation, and positive where parallel to the atom's spin.", "The dipolar part is summed over the spin density of the run without spin–orbit coupling. It leaves out each atom's field on itself, taking an atom to be all the points that lie nearest to it.", "In its projected form, r²SCAN sees the spin density only along the direction that is being tested, so a tilt of the spins away from that direction has no exchange field.", "The finest k-mesh has 256 points, with a smearing of 0.05 eV. The directions are compared by their free energies at that smearing. The PAW data and the cutoff, of 627 eV, are the defaults of the DFT code."]}, "run_times": {"this_property": ["r²SCAN single point (16 atoms, 32 k-points, spin-polarised): 9 s on 4 vCPUs (Intel Xeon).", "NumPy and SciPy, dipolar sum over the spin density: 10 s on 4 vCPUs (Intel Xeon).", "r²SCAN single point with force-theorem magnetic anisotropy, continued from the converged state, 2 runs (16 atoms, 32 k-points, spin-polarised): 38 s and 69 s (256-point k-mesh for the non-self-consistent bands) on 4 vCPUs (Intel Xeon).", "Together these used 8.4 vCPU-minutes."]}}